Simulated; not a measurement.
{"material": "amorphous Ni₅₅Mo₄₅", "nominal_atomic_percent": {"Mo": 45.0, "Ni": 55.0}, "how_its_cells_were_made": "The learned potential PET-MAD-S 1.6 cooled 6 melts of about 100 atoms (starting temperature 1800 to 2000 K) at 14 to 140 K/ps, with its pressure corrected to DFT's, to 45% of their starting temperature, and then to 300 K in a few ps. VASP, in r²SCAN at one k-point, without spin, then relaxed each glass's atoms and volume at 0 K. So fast a quench leaves more disorder than a real glass has, and the composition may really crystallise or unmix.", "cells": 6, "density": {"method": "The volume that VASP's r²SCAN gave after the learned potential's quench.", "known_error": "Against 31 measured amorphous metals it was 3% high on average, and its root-mean-square error in a change was 9%.", "g_per_cm3": 9.69}, "resistivity": {"method": "Calculated by the Kubo–Greenwood formula, in r²SCAN without spin, by our plane-wave PAW DFT code, at 500 eV on a shifted 3×3×3 mesh. The formula's delta function is broadened to a half-width of 0.1 eV at 1/e of its height. The cells' conductivities are averaged over the axes and then over the cells. The structure is VASP's relaxed one, with no thermal motion, so the temperature enters only by the Fermi function. Spin–orbit coupling, localisation beyond the cell, and a real sample's impurities, voids and surfaces are left out.", "known_error": "It narrowly missed our bar on 93 measured amorphous metals with under 40% of Mn, Fe and Co. It was about 10% low on average, and the root-mean-square error of the logarithm was 26% (32% among films), against 53% for one constant. By a split made afterwards, the 71 that are based on transition metals give 21% against 28%, with 83% of clearly different pairs in the right order, where our bar is 85%. All ten that measure over 300 µΩ cm came out at 0.4 to 0.7 of that. Only one of the 93 held nitrogen, and none was a boride or phosphide of an early transition metal.", "numerical_tests": "In tests on other cells, a 4×4×4 mesh moved seven resistivities by −2 to +7%. In PBEsol, 200 atoms moved three glasses' by about 1%, and raised a better conductor's by 19%. Our own sum on VASP's matrix elements agreed within 3% in three cells, in r²SCAN and PBEsol.", "cautions": ["Some of these results are doubtful; see the notes after them."], "at_300_k_microohm_cm": 119.0, "its_standard_error_over_the_cells": 1.0, "by_cell_microohm_cm": {"1": 118.0, "2": 117.0, "3": 122.0, "4": 119.0, "5": 125.0, "6": 115.0}, "at_other_broadenings_microohm_cm": {"0.05 eV": 122.0, "0.2 eV": 116.0, "0.4 eV": 114.0}, "notes_on_the_results": {"cautions": ["In cell 5, the program found no broadening at which the conductivity is level at 300 K.", "Among the checked alloys that were calculated at 100 to 200 µΩ cm, one constant did as well as this method (22%), so a small difference from another such alloy may not be real."]}}, "thermal_conductivity": {"method": "The electrons' part is from the same Kubo–Greenwood sums, in r²SCAN without spin, by our plane-wave PAW DFT code. The vibrations' part is by the harmonic theory of Allen and Feldman, in r²SCAN without spin, by our plane-wave PAW DFT code. That relaxed the atoms of cells 1 and 2 again, and found the force constants by perturbation theory, at 500 eV and Γ with the levels smeared by 0.2 eV. They were interpolated to 4×4×4 wavevectors, and the theory's delta function was given a standard deviation of 0.59 to 0.6 meV. The structure is frozen at every temperature. Anharmonicity and the long free paths of sound waves are left out.", "known_error": "It failed our check on 17 totals from laboratories, with a root-mean-square error of the logarithm of 44%, against 42% for a guess from one resistivity for all. Without one paper's three Fe–Sn films, whose values are indirect, those are 27 and 39%. By a split made afterwards, the seven non-magnetic ones, all bulk glasses of Zr or Pd, give 9 and 15%, but are too few to judge by. The electrons' part has the resistivity's error. In five non-magnetic glasses the vibrations' part was 0.4 to 0.8 of what the measured total leaves after the Wiedemann–Franz law. Only room temperature was compared.", "cautions": ["Some of these results are doubtful; see the notes after them."], "total_at_300_k_w_per_m_k": 7.08, "electrons_part_at_300_k_w_per_m_k": 6.23, "their_lorenz_number_v2_per_k2": 2.47e-08, "vibrations_part_at_300_k_w_per_m_k": 0.85, "total_by_temperature_w_per_m_k": {"100 K": 2.66, "150 K": 3.82, "200 K": 4.92, "250 K": 6.0, "300 K": 7.08, "400 K": 9.22, "500 K": 11.4, "600 K": 13.5}, "notes_on_the_results": {"cautions": ["In cell 2, some interpolated modes away from Γ are imaginary, and are left out."]}}, "thermopower": {"method": "The same Kubo–Greenwood sums, in r²SCAN without spin, by our plane-wave PAW DFT code.", "known_error": "It isn't converged in the mesh or the broadening, and halving or doubling that flipped its sign in about a third of 270 alloys. In three papers' nine glasses, eight of them based on Ca or Ga, its sign was right, and its root-mean-square error was 4 µV/K, against 6 for guessing zero. It didn't follow their changes with composition.", "at_300_k_microvolt_per_k": 1.3, "its_standard_error_over_the_cells": 1.0, "at_other_broadenings_microvolt_per_k": {"0.05 eV": 2.1, "0.2 eV": 1.1}}, "density_of_states": {"method": "Our sums over the same levels, in r²SCAN without spin, by our plane-wave PAW DFT code, each broadened by exp(−x²/s²) with s = 0.15 eV, and counting both spins.", "known_error": "It wasn't checked against measurements. A measured Sommerfeld coefficient is larger than the bare one, by the electrons' coupling to vibrations and spins.", "at_the_fermi_level_per_ev_and_atom": 0.95, "bare_sommerfeld_coefficient_mj_per_k2_and_mole_of_atoms": 2.2, "by_depth_below_the_fermi_level_per_ev_and_atom": {"0.5 eV": 1.27, "1 eV": 1.6, "1.5 eV": 1.83, "2 eV": 1.78, "2.5 eV": 1.82, "3 eV": 1.9, "3.5 eV": 1.66, "4 eV": 1.13, "4.5 eV": 1.05, "5 eV": 0.78, "5.5 eV": 0.43, "6 eV": 0.21, "6.5 eV": 0.16, "7 eV": 0.1, "7.5 eV": 0.09, "8 eV": 0.05}}, "thermodynamics": {"method": "Our harmonic sums over the modes of cells 1 and 2, in r²SCAN without spin, by our plane-wave PAW DFT code, at constant volume and with no part for electrons or spins.", "known_error": "They weren't checked against measurements. They leave out anharmonicity, expansion, the glass transition and the configurational entropy.", "heat_capacity_j_per_g_k": {"100 K": 0.194, "150 K": 0.254, "200 K": 0.283, "250 K": 0.299, "300 K": 0.308, "400 K": 0.317, "500 K": 0.322, "600 K": 0.325}, "vibrational_entropy_at_300_k_j_per_k_and_mole_of_atoms": 31.7, "zero_point_energy_mev_per_atom": 33.9}, "notes_on_the_results": {"remarks": ["2 of the 6 melts showed Bragg peaks at first, and ended amorphous only when cooled again, faster."]}, "run_times": ["r²SCAN ground state and Kubo–Greenwood sums in our DFT code, 6 runs (100 atoms): 255 to 341 s each on 16 vCPUs (AMD EPYC, Intel Xeon).", "r²SCAN relaxation, perturbation theory and Allen–Feldman sums in our DFT code, 2 runs (100 atoms): 838 to 864 s each on 16 vCPUs (AMD EPYC)."]}